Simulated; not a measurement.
{"formula": "HfTi2NbN4", "space_group": "P2/m", "property": "orbital make-up of the electronic states", "method": {"name": "r²SCAN, with Löwdin's projections of the states", "program": "our DFT code", "known_error": "In our tests on 61 crystals, our DFT code and VASP agreed within 0.05 eV on a centre and 1 point on a share nine times in ten, but another choice of orbitals often changes a share by 10 to 60% of itself, and typically moves a centre by 0.1 eV, or by 0.3 for an early metal's d and 0.7 for a metal's p."}, "notes": ["Our DFT code projects the states on free atoms' orbitals, made orthogonal by Löwdin's method, and our own script averages over energy, so counts and shares are approximate.", "A shell's centre is the mean energy of the middle 80% of its filled states, over all its element's atoms, and its marks are the means around their 10% and 90% points. Its count includes its share of the bonds, so a formally empty shell has one too.", "What a shell has below the lowest energy that is counted, as in the 2s bands of N, O and F, is left out, so its count can be short.", "Energies are from the Fermi level, and states are counted down to −12 eV. A shell may have gaps between its marks, so its centre is a mean and needn't be a level. Weight in a distant band can pull a mark far out, and the centre too.", "Densities of states are of both spins, and are converged to about 5%, except beside narrow peaks and in dips. Those at the Fermi level are averaged over about 0.1 eV, so beside a steep edge they take in its tail.", "The rest of the states lies in shells that aren't named, such as most elements' outer s, or in no orbital, as between the atoms. Most metals' empty p shells aren't projected on, so their neighbours' counts and shares take in part of that weight.", "These states are calculated without spin–orbit coupling, which would split Hf 5d."], "structure": {"cell": {"a": 5.333, "b": 3.078, "c": 5.349, "beta": 109.47}, "sites": [["Hf", "1a", 0, 0, 0], ["Ti", "1f", 0, 0.5, 0.5], ["Ti", "1g", 0.5, 0, 0.5], ["Nb", "1e", 0.5, 0.5, 0], ["N", "2m", 0.2436, 0, 0.7355], ["N", "2n", 0.252, 0.5, 0.2624]], "relaxed_in": "r²SCAN", "starting_structure": "a calculated one from the Alexandria database"}, "values": {"filled_shells": {"Hf 5d": {"electrons_per_atom": 2.3, "centre_eV": -5.05, "lower_mark_eV": -7.6, "upper_mark_eV": -0.8}, "Ti 3d": {"electrons_per_atom": 2.5, "centre_eV": -4.0, "lower_mark_eV": -6.9, "upper_mark_eV": -0.4}, "Nb 4d": {"electrons_per_atom": 3.5, "centre_eV": -4.09, "lower_mark_eV": -7.3, "upper_mark_eV": -0.4}, "N 2p": {"electrons_per_atom": 4.2, "centre_eV": -5.75, "lower_mark_eV": -7.5, "upper_mark_eV": -3.6}}, "states_at_the_fermi_level_per_eV_per_atom": 0.41, "mean_states_per_eV_per_atom_in_ranges_from_the_fermi_level": {"−1.5 to 0 eV": 0.3, "−0.3 to 0 eV": 0.4, "0 to 0.3 eV": 0.44, "0 to 1.5 eV": 0.63}, "shares_at_the_fermi_level_percent": {"Ti 3d": 48, "Nb 4d": 26, "N 2p": 15, "Hf 5d": 9, "the rest": 3}, "states_at_the_fermi_level_per_eV_per_atom_of_its_element": {"Hf 5d": 0.29, "Ti 3d": 0.79, "Nb 4d": 0.85, "N 2p": 0.12}}, "ground_state": {"method": "r²SCAN", "program": "our DFT code", "energy_above_hull_meV_per_atom": 73, "magnetic_order": "none"}, "notes_on_the_results": {"notes": ["Within 1.5 eV of the Fermi level the density of states, per eV and atom and averaged over about 0.1 eV, is highest (1.13) at the upper end of that range. Within 1.5 eV of the Fermi level it is lowest (0.20) at the lower end of that range."]}, "run_times": {"this_property": ["Our DFT code, r²SCAN single point with density of states (8 atoms, 588 k-points, 3,549-point k-mesh for the density of states): 14 s on 16 vCPUs (AMD EPYC)."]}}